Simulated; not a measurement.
{"formula": "Ba3As2S8", "space_group": "P-3m1", "property": "spin–orbit splittings at the band edges", "method": {"name": "r²SCAN with spin–orbit coupling", "program": "dft", "known_error": "In our tests on 11 semiconductors with no atom heavier than tellurium, r²SCAN's split-off energies were typically 5% under the measured ones (in Carrier and Wei, arXiv:cond-mat/0403409), while its gaps are usually too narrow, and its spin splittings have had only one test against measurement (Sakano et al., arXiv:1205.3005)."}, "notes": ["The bands, and so the gap, were made self-consistent with spin–orbit coupling, with no atom moved.", "The crystal has an inversion, which with time reversal keeps every level twofold, so no band's spins are split.", "The remaining notes are on the crystal's structure and ground state.", "The gap in r²SCAN+rVV10 is typically 20 to 30% too narrow, by our tests."], "structure": {"cell": {"a": 6.722, "c": 8.786}, "sites": [["Ba", "1a", 0, 0, 0], ["Ba", "2d", "1/3", "2/3", 0.3755], ["As", "2d", "1/3", "2/3", 0.7875], ["S", "2d", "1/3", "2/3", 0.0301], ["S", "6i", 0.1632, 0.8368, 0.6894]], "relaxed_in": "r²SCAN+rVV10", "starting_structure": "a guess, made by putting other elements into another crystal's structure, and relaxing or resizing it with learned potentials"}, "values": {"r²SCAN_gap_without_the_coupling_eV": 1.48, "r²SCAN_gap_with_the_coupling_eV": 1.48, "valence_top_at": "Γ", "conduction_bottom_at": "A", "valence_spin_splitting_meV": 0, "valence_spin_splitting_coefficient_α_eV_Å": 0, "conduction_spin_splitting_meV": 0, "conduction_spin_splitting_coefficient_α_eV_Å": 0}, "ground_state": {"method": "r²SCAN+rVV10", "program": "dft", "energy_above_hull_meV_per_atom": 16, "magnetic_order": "none"}, "notes_on_the_results": {"notes": ["Without the coupling, neither edge is a threefold level that lies clear of the other bands, so no split-off energy is given.", "The remaining notes are on the crystal's structure and ground state.", "The crystal lies 16 meV per atom above another structure of this formula, one built by analogy with a form of Ba₃P₂S₈, in space group P2_1/c."]}, "run_times": {"this_property": ["r²SCAN single point, 2 runs (13 atoms): 12 s (36 k-points) and 28 s (144 k-points) on 4 vCPUs (Intel Xeon).", "r²SCAN single point with band energies, 2 runs (13 atoms, 36 k-points): 16 s (bands at 6 k-points) and 25 s (bands at 24 k-points) on 4 vCPUs (Intel Xeon).", "r²SCAN+SOC single point with band energies (13 atoms, 36 k-points, with a search for the band edges over many further k-points): 8 s on 16 vCPUs (AMD EPYC).", "Together these used 7.5 vCPU-minutes."]}}